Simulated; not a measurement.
{"formula": "Rb2Ti(IO3)6", "space_group": "R-3", "property": "dielectric response", "method": {"name": "r²SCAN perturbation theory, at 0 K", "program": "dft", "known_error": "In our tests against measurements, in r²SCAN, electronic permittivities under 5, in transition metals' compounds, were typically 10% off (4 crystals), and static ones under 20 were 4% off (85, mostly measured at room temperature)."}, "notes": ["The indices and the reflectance, at normal incidence, hold well below the gap and above the vibrations, and the polarisability is by Clausius and Mossotti's relation. A single permittivity is a mean over directions, and the single index and the reflectance follow from the mean electronic permittivity. The principal indices are listed lowest first, and the birefringence is their spread.", "Tensors have x along a and y in the plane of a and b, and a Born tensor is that of the atom at its site's listed position, with a row for each direction of the field. An element's sites are numbered in the structure's order.", "The listed frequencies are harmonic, at Γ and transverse, with each degenerate set given once. Stability away from Γ wasn't calculated.", "The values leave out spin–orbit coupling.", "The remaining notes are on the crystal's structure and ground state.", "In a wide-gap oxide of Ti, V, Nb, Ta, Mo or W, the gap in r²SCAN is typically 0 to 15% below the measured edge of absorption, by our tests."], "caution": "Some of these results are doubtful; see the notes after them.", "structure": {"cell": {"a": 11.476, "c": 11.471}, "sites": [["Rb", "6c", 0, 0, 0.3316], ["Ti", "3a", 0, 0, 0], ["I", "18f", 0.0194, 0.4035, 0.7761], ["O", "18f", 0.0443, 0.5736, 0.3612], ["O", "18f", 0.0569, 0.1542, 0.1037], ["O", "18f", 0.0634, 0.5408, 0.1235]], "relaxed_in": "r²SCAN", "starting_structure": "a measured one from the Crystallography Open Database"}, "values": {"static_permittivity": 17.7, "electronic_permittivity": 4.08, "ionic_permittivity": 13.7, "refractive_index": 2.02, "principal_refractive_indices": [2.0, 2.031, 2.031], "birefringence": 0.031, "reflectance_below_the_gap": 0.114, "electronic_polarisability_Å3_per_formula_unit": 52.8, "static_permittivity_tensor": [[18.3, 0, 0], [0, 18.3, 0], [0, 0, 16.6]], "electronic_permittivity_tensor": [[4.13, 0, 0], [0, 4.13, 0], [0, 0, 4.0]], "born_charges_e": [{"site": "Rb", "mean": 1.34, "tensor": [[1.39, -0.01, 0], [0.01, 1.39, 0], [0, 0, 1.25]]}, {"site": "Ti", "mean": 6.78, "tensor": [[7.42, -0.73, 0], [0.73, 7.42, 0], [0, 0, 5.49]]}, {"site": "I", "mean": 4.37, "tensor": [[4.09, 1.49, -0.15], [1.04, 4.5, 0.08], [-0.11, -1.1, 4.51]]}, {"site": "O1", "mean": -1.71, "tensor": [[-1.09, 0.01, -0.44], [-0.16, -1.34, -0.59], [-0.7, 0.29, -2.69]]}, {"site": "O2", "mean": -2.37, "tensor": [[-1.34, 0.68, 0.31], [1.39, -4.21, -1.37], [0.46, -1.01, -1.57]]}, {"site": "O3", "mean": -1.87, "tensor": [[-2.06, 1.06, 0.72], [0.72, -1.95, -0.39], [0.95, -0.59, -1.58]]}], "infrared_active_frequencies_cm-1": [61, 70, 84, 104, 109, 112, 118, 141, 158, 189, 207, 230, 280, 297, 311, 325, 373, 380, 431, 443, 628, 657, 730, 755, 793, 806], "permittivity_that_each_adds": [2.02, 3.0, 1.12, 1.21, 0.03, 0.0, 0.05, 0.14, 1.92, 0.01, 0.02, 0.31, 0.05, 1.6, 0.14, 0.04, 0.09, 0.15, 0.26, 0.14, 0.92, 0.05, 0.32, 0.04, 0.02, 0.0], "other_optical_frequencies_cm-1": [51, 61, 79, 83, 97, 108, 120, 135, 148, 167, 182, 220, 247, 252, 312, 341, 351, 353, 413, 427, 646, 731, 760, 764, 822, 849], "highest_polar_longitudinal_frequency_cm-1": 833}, "ground_state": {"method": "r²SCAN", "program": "dft", "energy_above_hull_meV_per_atom": 0, "magnetic_order": "none"}, "notes_on_the_results": {"notes": ["The k-mesh may be coarse for the vibrations. It wasn't refined further, since a small error in their forces would change the static permittivity by under 4%.", "Of the 13.7 that the ions add to the mean permittivity, 3.00 comes from the vibration at 70 cm⁻¹ (kinetic energy 40% Rb, 38% I and 21% O), 2.02 from that at 61 cm⁻¹ (56% Rb, 29% O and 11% I) and 1.92 from that at 158 cm⁻¹ (70% O and 26% I). The polar vibrations' mean frequency, weighted by what each adds and taken over inverse squares, is 94 cm⁻¹.", "The lowest optical vibration's kinetic energy is 68% I and 32% O, and the highest one's 95% O.", "The structure's symmetry forbids piezoelectricity."]}, "run_times": {"this_property": ["r²SCAN DFPT Γ-point phonons, permittivity and Born charges with their ground state (27 atoms, 3×3×3 k-mesh, further k-points of its own for the field's response): 36 s on 16 vCPUs (AMD EPYC)."]}}